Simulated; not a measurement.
{"formula": "TiSe2", "space_group": "P-3m1", "property": "dilute substitutional solute", "of": {"solute": "Pd"}, "method": {"name": "r²SCAN+rVV10 supercell, relaxed in a fixed cell and corrected for its strain", "program": "dft", "known_error": "In pure non-magnetic metals, plain r²SCAN missed 22 measured heats of solution by 0.13 eV on average and up to 0.5, 32 changes of volume by 0.6 Å³ and up to 3.8, with transition metals' the worst, and 18 bindings with a vacancy by 0.07 eV and up to 0.2, and all three heats at saturation were 0.3 to 0.7 eV too high; no compound was checked."}, "notes": ["One atom of Pd took the place of one of Ti or Se in a supercell of 54 atoms that repeats every 10.6 Å, and the atoms were relaxed in the fixed cell. Each of two unlike sites was calculated."], "caution": "The crystal's structure or ground state is in some doubt; see the notes after the results.", "structure": {"cell": {"a": 3.543, "c": 6.083}, "sites": [["Ti", "1a", 0, 0, 0], ["Se", "2d", "1/3", "2/3", 0.2501]], "relaxed_in": "r²SCAN+rVV10", "starting_structure": "a measured one from the Crystallography Open Database"}, "values": {"replaces": "Ti", "heat_of_solution_from_its_element_eV": -0.54, "chemical_potential_of_the_replaced_atom_for_that_heat_from_its_element_eV": -3.91, "heat_of_solution_at_saturation_eV": 0.43, "change_of_volume_Å3_per_solute_atom": -1.1}, "ground_state": {"method": "r²SCAN+rVV10", "program": "dft", "energy_above_hull_meV_per_atom": 0, "magnetic_order": "none"}, "notes_on_the_results": {"notes": ["Its heat of solution on Ti is −0.54 eV, counted from fcc Pd (space group Fm-3m, ferromagnetic in r²SCAN+rVV10, unlike the real metal; the moments lower that metal by about 10 meV per Pd atom), so dissolving it gives off heat. That is for the growth of the host that favours the solute most, with a chemical potential, counted from the element at 0 K, of −3.91 eV for Ti, in equilibrium with elemental Se. The heat would be 1.44 eV on Se, in the growth that favours each. So those differences needn't be site preferences. The Pd prefers the site of Ti to that of Se by 2.85 eV where the host is grown poorest in Ti, and the site of Ti to that of Se by 0.25 eV where it is poorest in Se. At saturation the heat on Ti is 0.43 eV, with chemical potentials, counted from the elements at 0 K, of −0.54 eV for Pd and −3.49 eV for Ti, in equilibrium with solid PdSe₂ (structure by analogy). That heat depends on how stable solid PdSe₂ really is, for which only a predicted structure was used. The higher the heat at saturation, the less dissolves.", "With the Pd on Ti, relaxing moves the nearest atoms: 6 Se by 0.01 Å inwards. The Pd stays on the site, and as nearest neighbours has 6 Se at 2.54 Å. By the cell's stress and the host's bulk modulus, each atom of Pd would shrink the crystal by 1.1 Å³, or 5% of a mean atom's volume. The Pd has next to no moment.", "On Se the Pd would change the volume by −3.6 Å³, and has 3 Ti at 2.59 Å.", "No site between the atoms was calculated. Each cell was relaxed again after the Pd had been pushed 0.3 Å off its place, so that no symmetry could hold it. That gained no more than 0.02 eV. A lower form may still have been missed. Zero-point motion and the entropy of vibrations are left out.", "The remaining notes are on the crystal's structure and ground state.", "Only estimates put some other structures of this formula higher, so one may still be lower. They rest on stored DFT results in the DFT code's r²SCAN, shifted by a fit to the scale of the DFT code's r²SCAN+rVV10. Only the shift depends on structures that a learned potential relaxed."]}, "run_times": {"this_property": ["Choice of a supercell: 3 s on 16 vCPUs (AMD EPYC).", "r²SCAN+rVV10 single point, 7 runs: from 16 s (3 atoms, 2,592 k-points) to 2.0 min (54 atoms, 144 k-points) on 16 vCPUs (AMD EPYC), summing to 6.7 min.", "r²SCAN+rVV10 relaxation in a fixed cell, 6 runs (54 atoms, 18 k-points): from 34 s (4 steps) to 2.0 min (6 steps) on 16 vCPUs (AMD EPYC), summing to 6.5 min.", "Together these used 3.6 vCPU-hours.", "Its runs, timed or not, include those on the perfect crystal, but not any shared ones behind its elements' energies and its competing phases."]}}